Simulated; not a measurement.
{"subject": "A step of wet etching: the Si–Si bond of SiHF–Si on an edge of a ten-atom cage cut from silicon and capped with H, as on a (100) face, attacked in water by H₂SO₅, as an oxidant, with 3 further water molecules", "context": "The cluster is a free molecule that stands for one site of silicon, with no lattice to hold it. The etchant is met in sulfuric acid with H₂O₂. Clusters and etchants are crossed systematically, so this needn't be a workable etch, and one step's rate isn't a film's etch rate.", "cluster_smiles": "F[SiH:1]1[SiH]2[SiH2][SiH]3[SiH2][SiH]([SiH2]2)[SiH2][SiH:2]1[SiH2]3", "etchant_smiles": "[OH:3][O:4]S(O)(=O)=O", "numbered_atoms": "1 is the centre, 2 leaves it, and 3 or an atom like it attacks, and parts from 4. Protons on N, O, S and halogens are free to move, so the names are of the starting forms.", "total_charge": 0, "method": {"search": "A learned potential (OrbMol-v2), with a correction for the solvent that we fitted to DFT, searched at random for the complexes, intermediates and saddles, with protons passing directly or by way of the other molecules. It kept only paths on which the named etchant breaks the named bond, though a water may bind the centre too, and which leave the cluster's other bonds whole. So an attack by another of the molecules, on another bond or on a capping group may be faster. Most of that search ran on a quicker network that we taught to copy the potential, which then refined the lowest. All structures are closed shells, so no path by way of radicals, or of the solid's own electrons and holes, was searched.", "structures_and_vibrations": "B3LYP-D4 in PySCF, in a C-PCM continuum of water with SMD's radii (but at least 2 Å for metals), then converged the lowest candidates, followed each saddle downhill to both its ends by relaxations in short steps, and gave the vibrations, by differences of its forces. Its basis is def2-SVP on H to F, and def2-TZVP on heavier atoms without the main groups' f functions, with diffuse functions on N, chalcogens and halogens. Every structure, vibration and energy here is from DFT or beyond. ", "energies": "Final energies are single points by PySCF, in the def2-TZVPD basis with density fitting, in SMD's continuum of water at 25 °C, with SMD18's radii for Br and I and at least 2 Å for each metal. Elements past Kr have def2's scalar-relativistic core potentials, and there is no other relativity, no spin–orbit coupling and no counterpoise correction. The second continuum is C-PCM, with 1.2 times the van der Waals radii (1.32 Å for H, and at least 2.4 Å for metals) and no surface tensions. The values in a vacuum are on the same structures. There most ions with two or more negative charges don't bind their last electrons, which only the basis holds in. CCSD(T) is a composite estimate of its basis limit in a vacuum, with ωB97M-V's solvation energy added: Hartree–Fock in quadruple zeta, MP2's correlation extrapolated from triple and quadruple zeta (both by PySCF), and Psi4's DLPNO-CCSD(T) less its local MP2 in triple zeta, with its normal cut-offs, but for a tight one on pairs and looser ones on triples. The bases are jun-cc-pV(n+d)Z for H, B to F and Al to Cl, cc-pwCVnZ for the d block, and aug-cc-pwCVnZ less its highest diffuse shell for the heavier p block, with core potentials from Cu on. The d block's outer cores and the heavier p block's d shells are correlated, and other cores are frozen. On 14 small reactions of ours, the local approximation was 0.014 eV (0.6% of their mean size) from canonical CCSD(T) on average, and at most 0.04 eV (3%), and bound every complex a little too weakly.", "charges_and_bond_orders": "Charges, Wiberg's bond orders (both in intrinsic atomic orbitals) and frontier levels are ωB97M-V's in SMD. Atoms are numbered by their lines in that point's own structure, and angles are in degrees.", "free_energies": "A free energy adds to each method's energy the zero-point and thermal terms of a rigid rotor and harmonic oscillator, with Grimme's free-rotor entropy for soft modes, at 1 mol/L. Each state is the lowest arrangement that was found for it, with no symmetry number or entropy of conformers, so values are for one bond. Changes of conformer and of hydrogen bonds, the moves of protons away from an intermediate's centre or within the reactants' and products' complexes, and a metal's uptake of water are all taken to be fast.", "barriers_and_rates": "The barrier is the largest rise in free energy along the path, from the separate reactants, their complex, or any intermediate that is reached before that rise's top. B3LYP-D4, with estimated thermal terms, judges which minima off the path are so reached. But where such a minimum seemed deep enough to raise the barrier, and its way in lay within about 30 kJ/mol of that top, ωB97M-V at 25 °C settles it for all methods. Every method's barrier is along the path that is lowest by ωB97M-V, which needn't be its own lowest. Rates are Eyring's, with no tunnelling or recrossing. The continuum is that of pure water at 25 °C at every temperature, which is a rough stand-in for a hot or concentrated bath, and its own entropy is counted in the energy. Bringing molecules together costs a gas's entropy here, so a barrier from the separate reactants probably grows too fast with temperature, by roughly 15 kJ/mol in 100 K, and these rates give no reliable activation energy."}, "known_errors": "These calculations missed their check against measurements, in every method. On 31 measured rates of molecules in water, ωB97M-V's barriers are 13 kJ/mol (17%) off on average, which is over a hundredfold in rate. It orders 49 of 53 clearly different pairs of molecules' rates rightly, but its differences are about as far off as the measured ones are large. Against 19 etch rates of Si, Ge and their compounds, each taken as one site's barrier, it's 27 kJ/mol (30%) off, and orders only 16 of 21 clear pairs rightly, so it doesn't predict selectivities. Its 22 activation energies are 30 kJ/mol (51%) too low on average. No molecule tested an oxidation, fluoride's attack on Si, or any bond of Si or Ge but Si–O, and nothing tested HfO₂, ZrO₂, a low-k film or any III–V compound but AlN. For Si–Si and Si–H bonds, ωB97M-V's barriers are 4 kJ/mol (5%) off on average against five etch rates of silicon, in baths with no oxidant. In our oxidations by peroxides, ωB97M-V is on average 14 kJ/mol (about 12% of the barrier) above CCSD(T) at 100 highest saddles whose O–O is over 1.7 Å, by up to 49, but on average level with it at 292 shorter ones. So a barrier with a long O–O is probably too high, and its choice between two mechanisms with unlike O–O lengths is unreliable. The products' complex is the lowest oxidised form that was found, which may lie further steps beyond the last saddle. In our own tests, three new searches in place of the one, with an earlier and less thorough way of following them up, moved 102 barriers by 4 kJ/mol (6%) on average, 13 of them by over 10, and by at most 26. Converging and vibrating the structures again in a triple-zeta basis on every atom moved 21 smaller cases' barriers by 1.2 kJ/mol (1.4%) on average, and by at most 4. The forces leave out the grid's response. Adding it, on a finer grid, moved 34 structures' free energies by 0.3 kJ/mol on average (0.4% of a typical barrier), and by at most 3.", "separate_reactants": {"about": "The zero of every level is the cluster alone at 1 mol/L, and the etchant together with its waters at 1 mol/L, each in the continuum. That leaves out the coming together of HSO₅⁻ and H₃O⁺ from a dilute bath, whose free energy is +20 kJ/mol by ωB97M-V at 1 mol/L, from three waters round each.", "cluster": {"centre": "Si2", "centre's_charge": 0.78, "centre's_neighbours": [{"atoms": "Si2–Si10", "group": "SiH(Si)(Si), which leaves", "length_ang": 2.346, "bond_order": 0.96, "charge": -0.01}, {"atoms": "Si2–F1", "group": "F", "length_ang": 1.648, "bond_order": 0.6, "charge": -0.59, "hydrogen_bonds_accepted": 0, "angle_from_the_leaving_atom": 109}, {"atoms": "Si2–Si3", "group": "SiH(Si)(Si)", "length_ang": 2.346, "bond_order": 0.96, "charge": -0.01, "angle_from_the_leaving_atom": 111}, {"atoms": "Si2–H12", "group": "H", "length_ang": 1.487, "bond_order": 0.92, "charge": -0.13, "angle_from_the_leaving_atom": 111}], "highest_filled_eV": -9.369, "lowest_empty_eV": 0.244}, "etchant_with_its_waters": {"molecules": "HSO₅⁻ + H₃O⁺ + 2 H₂O", "highest_filled_eV": -10.793}}, "mechanism": "oxidation in several steps", "lowest_path_found": [{"point": "the reactants' complex", "molecules": "Si₁₀H₁₅F + HSO₅⁻ + H₃O⁺ + 2 H₂O", "free_energy_at_25_C_kJ_per_mol": {"ωB97M-V": 26.2, "PBE0-D3(BJ)": 30.2, "r²SCAN-D4": 33.7, "LC-ωPBE-D3(BJ)": 21.1, "ωB97M-V in C-PCM": 29.5}, "energy_without_thermal_terms_by_ωB97M-V_kJ_per_mol": -29.0, "centre": "Si2", "centre's_charge": 0.76, "centre's_neighbours": [{"atoms": "Si2–Si10", "group": "SiH(Si)(Si), which leaves", "length_ang": 2.349, "bond_order": 0.96, "charge": 0.0}, {"atoms": "Si2–F1", "group": "F", "length_ang": 1.667, "bond_order": 0.56, "charge": -0.61, "hydrogen_bonds_accepted": 0, "angle_from_the_leaving_atom": 103}, {"atoms": "Si2–Si3", "group": "SiH(Si)(Si)", "length_ang": 2.349, "bond_order": 0.96, "charge": 0.01, "angle_from_the_leaving_atom": 112}, {"atoms": "Si2–H21", "group": "H", "length_ang": 1.478, "bond_order": 0.93, "charge": -0.12, "angle_from_the_leaving_atom": 117}]}, {"point": "saddle 1", "what": "Between the two ends of its descents, Si2–O12 forms and H36 moves from O12 to O20.", "unstable_mode_per_cm": "114i", "that_mode_mostly_changes": ["O12–H36"], "free_energy_at_25_C_kJ_per_mol": {"ωB97M-V": 82.1, "PBE0-D3(BJ)": 89.1, "r²SCAN-D4": 82.8, "LC-ωPBE-D3(BJ)": 82.8, "ωB97M-V in C-PCM": 102.0}, "energy_without_thermal_terms_by_ωB97M-V_kJ_per_mol": 34.4, "centre": "Si2", "centre's_charge": 0.77, "centre's_neighbours": [{"atoms": "Si2–Si10", "group": "SiH(Si)(Si), which leaves", "length_ang": 2.354, "bond_order": 0.94, "charge": 0.01}, {"atoms": "Si2–F1", "group": "F", "length_ang": 1.879, "bond_order": 0.33, "charge": -0.61, "hydrogen_bonds_accepted": 1, "angle_from_the_leaving_atom": 89}, {"atoms": "Si2–Si3", "group": "SiH(Si)(Si)", "length_ang": 2.365, "bond_order": 0.91, "charge": -0.01, "angle_from_the_leaving_atom": 112}, {"atoms": "Si2–O12", "group": "O(O)", "length_ang": 1.836, "bond_order": 0.48, "charge": -0.55, "hydrogen_bonds_accepted": 0, "angle_from_the_leaving_atom": 96}, {"atoms": "Si2–H21", "group": "H", "length_ang": 1.484, "bond_order": 0.91, "charge": -0.15, "angle_from_the_leaving_atom": 121}], "other_changing_bonds": [{"atoms": "O12–H36", "length_ang": 2.397, "bond_order": 0}], "other_imaginary_modes_counted_as_real_per_cm": ["38i"]}, {"point": "intermediate 1", "what": "an adduct", "molecules": "Si₁₀H₁₅SO₅F²⁻ + 2 H₃O⁺ + H₂O", "free_energy_at_25_C_kJ_per_mol": {"ωB97M-V": 72.9, "PBE0-D3(BJ)": 79.8, "r²SCAN-D4": 73.7, "LC-ωPBE-D3(BJ)": 72.9, "ωB97M-V in C-PCM": 95.2}, "energy_without_thermal_terms_by_ωB97M-V_kJ_per_mol": 28.5, "centre": "Si2", "centre's_charge": 0.78, "centre's_neighbours": [{"atoms": "Si2–Si10", "group": "SiH(Si)(Si), which leaves", "length_ang": 2.355, "bond_order": 0.94, "charge": 0.01}, {"atoms": "Si2–F1", "group": "F", "length_ang": 1.878, "bond_order": 0.33, "charge": -0.61, "hydrogen_bonds_accepted": 1, "angle_from_the_leaving_atom": 92}, {"atoms": "Si2–Si3", "group": "SiH(Si)(Si)", "length_ang": 2.363, "bond_order": 0.91, "charge": 0.01, "angle_from_the_leaving_atom": 113}, {"atoms": "Si2–O12", "group": "O(O)", "length_ang": 1.833, "bond_order": 0.48, "charge": -0.55, "hydrogen_bonds_accepted": 0, "angle_from_the_leaving_atom": 95}, {"atoms": "Si2–H21", "group": "H", "length_ang": 1.483, "bond_order": 0.91, "charge": -0.15, "angle_from_the_leaving_atom": 120}]}, {"point": "saddle 2", "what": "Between the two ends of its descents, Si10–O12 forms, Si2–Si10 breaks, O12–O13 breaks and H37 moves from O19 to O15.", "unstable_mode_per_cm": "397i", "that_mode_mostly_changes": ["O12–O13", "Si10–O12"], "free_energy_at_25_C_kJ_per_mol": {"ωB97M-V": 91.3, "PBE0-D3(BJ)": 89.2, "r²SCAN-D4": 70.3, "LC-ωPBE-D3(BJ)": 105.6, "ωB97M-V in C-PCM": 113.8}, "energy_without_thermal_terms_by_ωB97M-V_kJ_per_mol": 32.8, "centre": "Si2", "centre's_charge": 0.91, "centre's_neighbours": [{"atoms": "Si2–Si10", "group": "SiH(Si)(Si), which leaves", "length_ang": 2.424, "bond_order": 0.76, "charge": 0.02}, {"atoms": "Si2–F1", "group": "F", "length_ang": 1.742, "bond_order": 0.44, "charge": -0.66, "hydrogen_bonds_accepted": 0, "angle_from_the_leaving_atom": 91}, {"atoms": "Si2–Si3", "group": "SiH(Si)(Si)", "length_ang": 2.358, "bond_order": 0.92, "charge": -0.02, "angle_from_the_leaving_atom": 111}, {"atoms": "Si2–O12", "group": "O(O)", "length_ang": 1.797, "bond_order": 0.52, "charge": -0.55, "hydrogen_bonds_accepted": 0, "angle_from_the_leaving_atom": 73}, {"atoms": "Si2–H21", "group": "H", "length_ang": 1.489, "bond_order": 0.89, "charge": -0.18, "angle_from_the_leaving_atom": 131}], "other_changing_bonds": [{"atoms": "Si10–O12", "length_ang": 2.56, "bond_order": 0.13}, {"atoms": "O12–O13", "length_ang": 1.6, "bond_order": 0.78}, {"atoms": "O15–H37", "length_ang": 1.481, "bond_order": 0.21}, {"atoms": "O19–H37", "length_ang": 1.04, "bond_order": 0.61}]}, {"point": "the products' complex", "molecules": "Si₁₀H₁₅OF + HSO₄⁻ + H₃O⁺ + 2 H₂O", "free_energy_at_25_C_kJ_per_mol": {"ωB97M-V": -481.5, "PBE0-D3(BJ)": -453.3, "r²SCAN-D4": -459.0, "LC-ωPBE-D3(BJ)": -477.8, "ωB97M-V in C-PCM": -481.2}, "energy_without_thermal_terms_by_ωB97M-V_kJ_per_mol": -544.9, "centre": "Si2", "centre's_charge": 1.28, "centre's_neighbours": [{"atoms": "Si2–Si10", "group": "SiH(O)(Si)(Si), which leaves", "length_ang": 3.164, "bond_order": 0, "charge": 0.67}, {"atoms": "Si2–F1", "group": "F", "length_ang": 1.643, "bond_order": 0.59, "charge": -0.6, "hydrogen_bonds_accepted": 0}, {"atoms": "Si2–Si3", "group": "SiH(Si)(Si)", "length_ang": 2.342, "bond_order": 0.93, "charge": -0.04}, {"atoms": "Si2–O12", "group": "O(Si)", "length_ang": 1.644, "bond_order": 0.73, "charge": -0.98, "hydrogen_bonds_accepted": 1}, {"atoms": "Si2–H21", "group": "H", "length_ang": 1.47, "bond_order": 0.89, "charge": -0.17}]}], "barrier": {"at_25_C_kJ_per_mol": {"ωB97M-V": 91.3, "PBE0-D3(BJ)": 89.2, "r²SCAN-D4": 82.8, "LC-ωPBE-D3(BJ)": 105.6, "ωB97M-V in C-PCM": 113.8}, "range_over_the_methods_kJ_per_mol": 31.0, "that_range_as_percent_of_ωB97M-V's_barrier": 34, "by_ωB97M-V_it_runs": "from the separate reactants to saddle 2", "its_parts_by_ωB97M-V_kJ_per_mol": {"energy_in_a_vacuum": 163.4, "the_continuum": -130.7, "zero_point_energy": 1.3, "thermal_enthalpy": 0.4, "minus_T_times_entropy": 56.9}, "the_same_rise_by_the_structures'_B3LYP-D4_kJ_per_mol": 91.6}, "rates": [{"celsius": 25, "barrier_by_ωB97M-V_kJ_per_mol": 91.3, "log10_of_the_rate_per_second_with_1_mol_per_L_of_etchant_with_its_parts_together": {"ωB97M-V": -3.2, "PBE0-D3(BJ)": -2.8, "r²SCAN-D4": -1.7, "LC-ωPBE-D3(BJ)": -5.7, "ωB97M-V in C-PCM": -7.1}}, {"celsius": 80, "barrier_by_ωB97M-V_kJ_per_mol": 102.3, "log10_of_the_rate_per_second_with_1_mol_per_L_of_etchant_with_its_parts_together": {"ωB97M-V": -2.3, "PBE0-D3(BJ)": -2.0, "r²SCAN-D4": -0.9, "LC-ωPBE-D3(BJ)": -4.4, "ωB97M-V in C-PCM": -5.6}}, {"celsius": 130, "barrier_by_ωB97M-V_kJ_per_mol": 112.3, "log10_of_the_rate_per_second_with_1_mol_per_L_of_etchant_with_its_parts_together": {"ωB97M-V": -1.6, "PBE0-D3(BJ)": -1.4, "r²SCAN-D4": -0.3, "LC-ωPBE-D3(BJ)": -3.5, "ωB97M-V in C-PCM": -4.6}}], "net_reaction": {"about": "That bond's reaction with the neutral reagent, between separate molecules in the continuum with no explicit water, each at 1 mol/L but for water, which is pure. The path's own products may differ from these, as by taking up water. Against eight measured equilibria, ωB97M-V's net reactions are 28 kJ/mol (109%) too favourable for the four in which HF replaces a borate's OH, and 6 (47%) off on average for the rest.", "smiles": "F[SiH]1[SiH]2[SiH2][SiH]3[SiH2][SiH]([SiH2]2)[SiH2][SiH]1[SiH2]3 + O=S(=O)(O)OO >> F[SiH]1O[SiH]2[SiH2][SiH]3[SiH2][SiH]([SiH2]2)[SiH2][SiH]1[SiH2]3 + O=S(=O)(O)O", "free_energy_at_25_C_kJ_per_mol": {"ωB97M-V": -522.4, "PBE0-D3(BJ)": -496.2, "r²SCAN-D4": -504.2, "LC-ωPBE-D3(BJ)": -514.5, "CCSD(T)": -525.8, "ωB97M-V in C-PCM": -523.6}, "energy_without_thermal_terms_by_ωB97M-V_kJ_per_mol": -526.7}, "other_saddles_or_held_points": {"about": "These are the structures' own B3LYP-D4 energies, with no thermal terms, above the reactants' complex. None is on the paths above.", "list": [{"between": ["the reactants' complex", "the products' complex"], "is_a_saddle": true, "energy_kJ_per_mol": 76.8, "changing_bonds_ang": ["Si–Si 2.44", "Si–O 1.93", "Si–O 2.66", "O–O 1.67", "O–H 1.04", "O–H 1.51", "O–H 1.03", "O–H 1.51"]}]}, "starts_in_the_search": 8258, "series": ["A bond on an edge of a ten-atom cage cut from silicon and capped with H, as on a (100) face, in which what changes is the centre's groups", "SiHF–Si on an edge of a ten-atom cage cut from silicon and capped with H, as on a (100) face with each etchant"], "structures_ang": {"the separate cluster": ["F -0.754 -3.280 1.879", "Si 0.058 -1.846 1.924", "Si 1.551 -1.776 0.116", "Si 2.694 0.276 0.204", "Si 1.166 2.051 0.071", "Si -0.038 1.891 -1.937", "Si -1.201 -0.147 -2.011", "Si 0.331 -1.922 -1.885", "Si -2.692 -0.261 -0.201", "Si -1.504 -0.098 1.818", "Si -0.322 1.932 1.881", "H 0.779 -1.851 3.225", "H 2.516 -2.908 0.225", "H 3.473 0.363 1.470", "H 3.652 0.344 -0.934", "H 1.904 3.347 0.119", "H -1.000 3.023 -2.037", "H 0.899 1.978 -3.092", "H -1.965 -0.242 -3.289", "H -0.391 -3.223 -1.938", "H 1.267 -1.865 -3.041", "H -3.677 0.852 -0.287", "H -3.442 -1.546 -0.240", "H -2.432 -0.191 2.981", "H -1.295 3.058 1.814", "H 0.423 2.041 3.166"], "the reactants' complex": ["F 2.521 -2.527 0.619", "Si 1.622 -1.337 -0.127", "Si 0.073 -2.556 -1.404", "Si -1.834 -1.345 -2.031", "Si -2.780 -0.315 -0.149", "Si -3.494 -2.052 1.264", "Si -1.651 -3.348 1.931", "Si -0.645 -4.282 0.022", "Si -0.128 -1.980 3.088", "Si 0.595 -0.242 1.679", "Si -1.307 1.004 1.112", "O 1.395 0.282 -4.170", "O 0.671 1.477 -3.840", "S 0.899 1.855 -2.234", "O 0.067 3.044 -2.180", "O 2.325 2.099 -2.089", "O 0.415 0.725 -1.473", "O 1.871 3.764 1.618", "O 0.364 4.844 -0.079", "O 3.505 2.323 0.385", "H 2.658 -0.588 -0.869", "H 0.742 -3.141 -2.603", "H -2.835 -2.336 -2.526", "H -1.569 -0.406 -3.150", "H -3.964 0.497 -0.557", "H -4.168 -1.488 2.468", "H -4.481 -2.917 0.558", "H -2.115 -4.444 2.832", "H -1.636 -5.148 -0.676", "H 0.502 -5.143 0.425", "H -0.799 -1.419 4.294", "H 1.028 -2.796 3.554", "H 1.585 0.608 2.404", "H -0.982 2.297 0.467", "H -2.010 1.320 2.391", "H 0.678 -0.381 -4.215", "H 0.243 4.246 -0.852", "H 2.547 3.121 1.122", "H 1.328 3.229 2.223", "H 0.767 5.652 -0.434", "H 1.236 4.208 0.908", "H 3.123 2.143 -0.505", "H 3.638 1.455 0.798"], "saddle 1": ["F -1.032 1.853 -0.965", "Si 0.656 1.218 -0.439", "Si -0.220 0.555 1.655", "Si -2.473 -0.046 1.406", "Si -2.663 -1.718 -0.232", "Si -1.465 -3.593 0.523", "Si 0.803 -3.038 0.790", "Si 0.924 -1.348 2.417", "Si 1.624 -2.397 -1.315", "Si 0.492 -0.482 -2.060", "Si -1.769 -1.066 -2.303", "O 2.269 0.682 0.257", "O 3.290 0.783 -0.808", "S 4.771 0.619 -0.165", "O 4.790 -0.604 0.600", "O 5.597 0.675 -1.346", "O 4.956 1.819 0.697", "O -2.997 3.320 -0.703", "O -4.783 2.104 -1.985", "O 3.496 2.122 2.633", "H 1.175 2.564 -0.789", "H -0.095 1.645 2.672", "H -3.320 1.129 1.066", "H -2.987 -0.599 2.693", "H -4.100 -2.089 -0.396", "H -1.603 -4.708 -0.458", "H -2.032 -4.066 1.818", "H 1.539 -4.246 1.271", "H 2.336 -1.044 2.772", "H 0.269 -1.874 3.651", "H 1.369 -3.533 -2.249", "H 3.096 -2.196 -1.268", "H 1.027 -0.070 -3.393", "H -1.917 -2.219 -3.239", "H -2.571 0.054 -2.873", "H 2.606 1.879 2.306", "H -3.756 2.830 -1.239", "H -2.152 2.738 -0.769", "H -3.263 3.344 0.234", "H -5.136 2.633 -2.721", "H -4.387 1.319 -2.401", "H 4.172 1.987 1.778", "H 3.464 3.067 2.875"], "intermediate 1": ["F -1.037 1.903 -0.461", "Si 0.680 1.144 -0.423", "Si 0.214 0.331 1.746", "Si -2.071 -0.182 1.874", "Si -2.638 -1.729 0.200", "Si -1.385 -3.679 0.585", "Si 0.910 -3.193 0.450", "Si 1.409 -1.647 2.147", "Si 1.370 -2.369 -1.703", "Si 0.137 -0.412 -2.106", "Si -2.130 -1.001 -1.975", "O 2.363 0.484 -0.116", "O 3.238 0.774 -1.264", "S 4.600 1.463 -0.716", "O 5.296 1.733 -1.949", "O 4.166 2.716 -0.037", "O 5.218 0.540 0.206", "O -3.080 2.834 -1.490", "O -5.012 1.610 -0.453", "O 3.444 2.680 2.287", "H 1.190 2.490 -0.779", "H 0.562 1.352 2.783", "H -2.915 1.040 1.770", "H -2.384 -0.814 3.190", "H -4.093 -2.053 0.296", "H -1.747 -4.718 -0.422", "H -1.706 -4.234 1.931", "H 1.681 -4.452 0.676", "H 2.874 -1.406 2.233", "H 0.990 -2.253 3.446", "H 0.988 -3.432 -2.679", "H 2.833 -2.144 -1.861", "H 0.428 0.082 -3.486", "H -2.427 -2.130 -2.905", "H -3.015 0.128 -2.371", "H 2.486 2.857 2.344", "H -3.887 2.305 -1.071", "H -2.210 2.447 -1.107", "H -3.080 2.667 -2.450", "H -5.096 0.715 -0.823", "H -4.826 1.475 0.492", "H 3.765 2.683 1.222", "H 3.898 3.397 2.768"], "saddle 2": ["F 3.707 0.769 -1.388", "Si 2.038 1.118 -1.031", "Si 2.104 0.389 1.211", "Si 0.028 -0.514 1.828", "Si -0.568 -2.291 0.413", "Si 1.087 -3.947 0.603", "Si 3.157 -3.070 -0.076", "Si 3.705 -1.316 1.387", "Si 2.968 -2.353 -2.306", "Si 1.323 -0.682 -2.489", "Si -0.687 -1.694 -1.855", "O 0.253 1.251 -1.195", "O -0.363 2.427 -0.303", "S -1.245 3.364 -1.225", "O -2.307 2.523 -1.806", "O -1.773 4.316 -0.230", "O -0.428 3.988 -2.238", "O -2.584 3.691 2.092", "O -3.704 0.831 -0.568", "O -3.739 1.385 1.964", "H 2.257 2.568 -1.290", "H 2.462 1.475 2.175", "H -1.040 0.522 1.826", "H 0.090 -1.059 3.216", "H -1.879 -2.857 0.853", "H 0.727 -5.124 -0.240", "H 1.179 -4.422 2.013", "H 4.192 -4.144 0.012", "H 5.068 -0.800 1.073", "H 3.760 -1.873 2.771", "H 2.583 -3.538 -3.130", "H 4.288 -1.884 -2.810", "H 1.241 -0.232 -3.911", "H -0.930 -2.949 -2.628", "H -1.862 -0.813 -2.105", "H -4.640 1.396 2.332", "H -3.107 1.536 -1.046", "H -3.037 2.773 2.073", "H -2.250 3.920 1.143", "H -3.304 -0.047 -0.710", "H -3.716 1.018 0.435", "H -3.248 0.720 2.479", "H -1.808 3.630 2.681"], "the products' complex": ["F 1.443 2.202 -1.943", "Si 0.755 0.825 -1.370", "Si -1.529 1.346 -1.330", "Si -1.799 3.487 -0.400", "Si -1.413 3.459 1.914", "Si -2.834 1.890 2.937", "Si -2.435 -0.256 2.062", "Si -2.956 -0.137 -0.218", "Si -0.226 -0.788 2.636", "Si 1.349 0.701 1.735", "Si 0.820 2.903 2.374", "O 1.506 0.585 0.072", "O -0.265 -1.585 -0.420", "S -0.257 -3.024 -0.631", "O -1.252 -3.766 0.116", "O 1.134 -3.556 -0.068", "O -0.281 -3.375 -2.067", "O 1.151 -2.418 -3.936", "O 3.448 -2.118 -3.064", "O 3.055 -1.772 -0.406", "H 1.208 -0.197 -2.325", "H -1.905 1.427 -2.774", "H -0.880 4.457 -1.057", "H -3.196 3.942 -0.648", "H -1.686 4.819 2.466", "H -4.250 2.289 2.703", "H -2.596 1.900 4.408", "H -3.359 -1.219 2.731", "H -3.063 -1.453 -0.891", "H -4.309 0.494 -0.286", "H 0.128 -2.211 2.422", "H -0.125 -0.530 4.106", "H 2.696 0.352 2.264", "H 1.044 2.985 3.845", "H 1.746 3.862 1.708", "H 2.679 -0.893 -0.194", "H 3.878 -1.335 -3.444", "H 0.788 -1.551 -4.194", "H 0.574 -2.768 -3.159", "H 3.373 -1.942 -2.090", "H 2.152 -2.259 -3.570", "H 1.873 -2.882 -0.199", "H 3.817 -1.889 0.183"]}, "run_times": ["search by a learned potential (OrbMol-v2) plus a model of solvation (43 atoms): 1,349 s on 32 vCPUs (AMD EPYC).", "convergence of saddles, with the descents to their ends, by B3LYP-D4 in C-PCM water, in PySCF, 5 runs (43 atoms): 4,617 to 10,195 s each on 32 vCPUs (AMD EPYC, Intel Xeon).", "relaxation of the lowest candidates by B3LYP-D4 in C-PCM water, in PySCF, 4 runs (43 atoms): 1,291 to 5,972 s each on 32 vCPUs (AMD EPYC, Intel Xeon).", "vibrations by B3LYP-D4 in C-PCM water, in PySCF, 26 runs (26 to 43 atoms): 704 to 2,788 s each on 32 vCPUs (AMD EPYC, Intel Xeon).", "def2-TZVPD single points in PySCF, in four functionals in SMD water, and in ωB97M-V also in C-PCM and a vacuum, 8 runs (43 atoms): 1,409 to 2,304 s each on 16 vCPUs (AMD EPYC, Intel Xeon).", "search by a learned potential (OrbMol-v2) plus a model of solvation, 6 runs (17 to 43 atoms): 46 to 1,209 s each on 16 vCPUs (AMD EPYC, Intel Xeon).", "relaxation of the lowest candidates by B3LYP-D4 in C-PCM water, in PySCF, 2 runs (26 to 27 atoms): 101 to 117 s each on 16 vCPUs (AMD EPYC, Intel Xeon).", "relaxation of the lowest candidates by B3LYP-D4 in C-PCM water, in PySCF, 2 runs (17 atoms): 199 to 1,300 s each on 8 vCPUs (AMD EPYC).", "vibrations by B3LYP-D4 in C-PCM water, in PySCF, 2 runs (17 atoms): 233 to 281 s each on 16 vCPUs (AMD EPYC).", "def2-TZVPD single points in PySCF, in four functionals in SMD water, and in ωB97M-V also in C-PCM and a vacuum, 4 runs (7 to 17 atoms): 83 to 347 s each on 4 vCPUs (AMD EPYC).", "search by a learned potential (OrbMol-v2) plus a model of solvation, 2 runs (7 to 8 atoms): 141 to 193 s each on 4 vCPUs (AMD EPYC).", "relaxation of the lowest candidates by B3LYP-D4 in C-PCM water, in PySCF, 2 runs (7 to 8 atoms): 51 to 68 s each on 4 vCPUs (AMD EPYC).", "vibrations by B3LYP-D4 in C-PCM water, in PySCF, 2 runs (7 to 8 atoms): 86 to 151 s each on 4 vCPUs (AMD EPYC).", "def2-TZVPD single points in PySCF, in four functionals in SMD water, and in ωB97M-V also in C-PCM and a vacuum, 2 runs (26 to 27 atoms): 558 to 660 s each on 8 vCPUs (AMD EPYC, Intel Xeon)."]}